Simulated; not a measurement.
{"formula": "MgZnSe2", "space_group": "Pmn2_1", "property": "point defect", "of": {"defect": "N on Se's site", "site": ["Se", "2a", 0, 0.8679, 0.2374]}, "method": {"name": "r²SCAN+rVV10 supercell at one k-point, searched from several starting structures in PBEsol, corrected for its size, and set against HSE06's band edges", "program": "VASP 6.6.1, with our DFT code for the band edges and the permittivity, and pydefect 0.10.1 for the correction", "known_error": "Twenty-four acceptors' levels were 0.26 eV from measured ones on average, and mostly too deep, and localised holes were up to 0.8 eV too deep; formation energies were 0.5 eV off for Schottky and Frenkel pairs, nearly all in halides, and a like calculation of neutral oxygen vacancies was 0.8 eV off."}, "notes": ["Charges from +3 to −1 were calculated, in a supercell of 48 atoms whose images lie 10.0 Å apart. There, at one mean-value k-point, away from Γ, VASP relaxed 17 defect structures with PBEsol, and then, with r²SCAN+rVV10, the best at each charge that the defect held. A relaxation stops, often at its first step in the second functional, once it is predicted to gain under 4 meV more in the first or 8 meV in the second, and that gain is counted. One that runs out of steps may have up to 50 meV left. The size correction (after Kumagai and Oba) uses a static permittivity of 7.8 to 8.0 by axis. Of two sites it is on the one that is lowest at a charge of −1, by 0.34 eV in PBEsol. Its other charges were started only there, and on another site its levels may differ.", "The remaining notes are on the crystal's structure and ground state.", "The gap in r²SCAN+rVV10 is typically 20 to 30% too narrow, by our tests."], "caution": "Some of these results are doubtful; see the notes after them.", "values": {"host_band_gap_eV": 2.98, "stable_charges": [0, -1], "further_charges_may_be_stable": true, "transition_levels": [{"charges": "0/-1", "above_valence_band_eV": 0.47, "below_conduction_band_eV": 2.51, "kind": "hole localised at the defect"}], "formation_energy_with_fermi_level_at_valence_band_top_eV": {"+3": 3.29, "+1": 3.0, "0": 2.48, "-1": 2.96}, "formation_energy_with_fermi_level_in_mid_gap_eV": 1.47, "growth_for_these_energies": {"favours_the_defect": "most", "chemical_potentials_from_elements_at_0_K_eV": {"N": -1.03, "Se": -1.66}, "in_equilibrium_with": ["the phases into which the crystal would decompose, in its place", "N₂ gas at 1000 K and 1 bar", "elemental Zn", "solid ZnSe from the Materials Project"]}, "unpaired_electrons": {"0": 1, "-1": 0}, "capture_of_a_carrier": {"charge_before": 0, "captures": "electron", "zero_phonon_line_eV": 2.51, "relaxation_energy_eV": 0.67, "mean_phonon_energy_meV": 18, "huang_rhys_factor": 36.2, "classical_barrier_to_nonradiative_capture_eV": 1.26, "emission_peak_if_radiative_eV": 1.84, "emission_width_at_300_K_eV": 0.45}}, "structure": {"cell": {"a": 4.08, "b": 8.203, "c": 5.783}, "sites": [["Mg", "2a", 0, 0.1315, 0], ["Zn", "2a", 0, 0.6188, 0.004], ["Se", "2a", 0, 0.3832, 0.264], ["Se", "2a", 0, 0.8679, 0.2374]], "relaxed_in": "r²SCAN+rVV10", "starting_structure": "a calculated one from the Alexandria database"}, "ground_state": {"method": "r²SCAN+rVV10", "program": "our DFT code", "energy_above_hull_meV_per_atom": 25, "magnetic_order": "none"}, "notes_on_the_results": {"notes": ["Aligned by the mean electrostatic potential, HSE06's valence-band top lies 0.34 eV below r²SCAN+rVV10's, and its conduction-band bottom 0.16 eV above r²SCAN+rVV10's, whose gap is 2.48 eV with the supercell's settings. Unless it is said below, a deep level stays put while those edges move, so its depth changes by that edge's shift.", "At the level (0/−1) the hole is localised on a single Se (one with 1 Mg and 3 Zn neighbours). Its energy is taken from the orbital that it empties, in the distorted cell with that orbital filled, since r²SCAN would spread it out, and moves with the valence-band top from r²SCAN to HSE06. It isn't known whether the defect can turn positive, since no starting structure put a second hole into the first one's distortion.", "At a charge of −1, it has 1 Zn at 1.95 Å and 3 Mg at 2.02 Å, where Se had 1 Zn at 2.45 Å and 3 Mg at 2.55 Å. At a charge of 0 the defect has the localised hole. 60% of its orbital is on one Se, with 15% in all on two more Se nearby. The first Se's 3 bonds to Zn, of 2.46 to 2.61 Å, lengthen by between 0.04 and 0.68 Å, and its bond to Mg, of 2.59 Å, lengthens by 0.03 Å. The Se moves 0.39 Å relative to those neighbours.", "At a charge of +1 it or the atoms near it can rearrange, but the best such structure that was found misses being stable by 0.52 eV where it comes nearest: it has 1 Zn at 1.98 Å, 1 Se at 2.00 Å and 2 Mg at 2.10 Å, where Se had 1 Zn at 2.45 Å and 3 Mg at 2.55 Å (of which 1 Mg is now 4.80 Å away), and lies 1.3 Å off the site, and one Mg atom has moved 0.9 Å away from the defect's site.", "These energies put the crystal 25 meV per atom above its competing phases of other formulas, which is within the functional's error, so it is taken as level with them, which narrows the chemical potentials' range or fixes them.", "At a charge of 0 the defect can capture an electron from the conduction-band bottom, which frees 2.51 eV. The atoms then move, by 4.8 amu^½ Å in mass-weighted distance, and give 0.67 eV to phonons, so the emission peaks at 1.84 eV. Of that relaxation, 0.14 eV is the correction for the cell's size, mostly for the ions' polarisation beyond it. The motion and its forces are only those within the cell. By the forces that set off that motion, the phonons' mean energy is 18 meV, and so the Huang–Rhys factor is 36. That makes the band 0.26 eV wide at half its height in the cold, and 0.45 eV at 300 K. The two states' parabolas cross 1.3 eV up, which is the classical barrier to capture without light. Any error in HSE06's gap passes into these energies. Stiff modes rule the phonons' mean energy, so the Huang–Rhys factor is a lower bound. In our tests in GaN, this method's emission peaks were 0.15 to 0.9 eV too low.", "N₂ is taken as no richer than at 1000 K and 1 bar, and all else is at 0 K. With the Fermi level less than 0.02 eV below the conduction-band bottom its energy is below zero, so it would form until it had pushed the Fermi level back.", "Only the nearest neighbours are listed, so longer bonds may be left out. HSE06 often makes so wide a gap too narrow, by a few tenths of an eV or, in the widest, by over 2 eV, so levels may lie further from one edge or both than is given, and one just inside the true gap may be missed. The edges' error also passes into the formation energies of charged states, and of those with a shallow or localised carrier.", "Another form of this crystal is 1 meV per atom lower, so this one may be unstable to a distortion that this supercell can't hold."]}, "run_times": {"this_property": ["Our DFT code, r²SCAN single point, 2 runs (8 atoms): 10 s (48 k-points) and 13 s (210 k-points) on 4 vCPUs.", "Our DFT code, r²SCAN single point with band energies, 3 runs (8 atoms): from 6 s (48 k-points, bands at 4 k-points) to 13 s (48 k-points, bands at 87 k-points) on 4 vCPUs (AMD EPYC), summing to 26 s.", "Our DFT code, HSE06 single point (8 atoms, 64 k-points): 44 s on 16 vCPUs (Intel Xeon).", "Our DFT code, r²SCAN DFPT Γ-point phonons, permittivity and Born charges with their ground state (8 atoms, 80 k-points, 350-point k-mesh for the density and further k-points of its own for the field's response): 2.2 min on 4 vCPUs (AMD EPYC 9R45).", "pydefect, finite-size charge corrections, 27 runs: 2 to 4 s each on 4 vCPUs, summing to 61 s.", "Its runs, timed or not, include those on the perfect crystal, and any on an element, but not those behind its hull of competing phases."]}}